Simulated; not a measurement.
{"material": "amorphous Al₂O₃", "defect": "Te in place of Al", "method": "These results are calculated by density functional theory, in the hybrid HSE06 unless a key names another functional. The film is modelled by 6 periodic cells, with no surface, which were chosen from 8 for a low energy and a wide gap. First the learned potential PET-MAD-S 1.6 quenched them from the melt at about 60 K/ps, with springs to keep hot anions from pairing. r²SCAN then aged each by keeping whichever of over 100 local disturbances lowered it, and r²SCAN+rVV10 relaxed it to zero stress. Plain r²SCAN then relaxed its atoms once more. Each site is a random Al atom of a cell. The film only relaxes about the defect, and isn't melted or annealed with it, so an impurity that was there during growth may be bonded otherwise. Our plane-wave PAW DFT code relaxed each charge at fixed volume and spin, first in r²SCAN (500 eV) from distorted starts and from the neighbouring charges' structures, and then in HSE06 (450 eV) from the best of those, and at some sites also from the bond that two holes make in the cell with nothing added, at the k-point (¼, ¼, ¼), with Γ too for the band edges. Spin–orbit coupling and zero-point motion are left out. Charged cells have Kumagai and Oba's correction, and vertical levels that of Gake et al., both in our own code, with the film's dielectric constants from perturbation theory in r²SCAN, at Γ in one to three of its cells. A carrier that is trapped away from the defect gets a point charge of its own, even in a neutral cell. Where such a neutral has one pair and no spin, the defect's point charge is shifted by the dipole of the ions' moves. With a distant carrier the correction is rough, and can be off by more than the error stated below.", "known_error": "In our tests, mostly on vacancies, H and main-group guests in oxides and nitrides, a site's thermodynamic level in HSE06 moved by 0.05 eV in VASP at the same structures (root mean square), by 0.2 in a cell four times as large, and by 0.2 with 60% more starts, which moved a mean of six sites by 0.1. Most hardly moved, and a few by 1 eV or more. Those starts moved HSE06's vertical levels by 0.4 eV, and formation energies in both HSE06 and r²SCAN by 0.2, apart from two sites in Si₃N₄. Where we compared them, HSE06's gaps of such cells lay from about 1.5 eV under measured ones (SiO₂ and AlN) to about 1 over (Nb₂O₅), so whether a level near an edge is in a real film's gap isn't settled.", "check_against_measurements": "In HSE06, eleven vertical levels in amorphous oxides were 0.9 eV from measured absorption, photoemission and detrapping energies (root mean square), which misses our bar of 0.6, though an absorption also has the attraction that these leave out. The error in a change was 1.2 eV, against 2.1 for predicting none. HSE06's thermodynamic levels in two silicate glasses failed against redox potentials in melts: under 80% of pairs were in order, and changes were worse than predicting none. A melt compensates each charge and these cells don't, and the errors follow the defect's charge, by about 1 eV for each unit.", "definitions": "A level is the Fermi level at which two relaxed charges are equal in energy, whatever barrier lies between them. A vertical level keeps the atoms of its first charge, and has no attraction between electron and hole. Each method's edges are its own highest filled and lowest empty levels of the same cell with nothing added. They can be tail states, and they and the film's own traps can lie on the miscoordinated atoms that a fast quench leaves. U is the level at which a charge gains an electron less that at which it loses one. It is given only at sites where every carrier is on or beside the defect, and the spin on the Te changes in both steps with no bond between anions made or broken, so its mean needn't be the difference of the mean levels. A carrier counts as spread if under about half of it lies in a sphere of 15 atoms' volume. So small a cell can't hold a shallow, hydrogen-like state. A state with no unpaired electron is spin-restricted. Each method has its own state of each charge, which is the lowest that it found before any correction, except that one with a spread carrier has to be 0.7 eV lower to count, and one with a carrier trapped elsewhere 0.5 eV. Charges that weren't tried can be lower, as the film itself can trap further carriers. A bond is any contact within 0.45 Å of the covalent radii's sum that no third atom bridges at over 80°. But two cations, or two anions, that have two N or O neighbours in common count as bonded only if they share a filled orbital near the gap. Formation energies have the Fermi level at the method's own valence edge, and exchange atoms with trigonal Te and fcc Al. They leave out what the glass itself gained, where undoing the defect shows a gain. If the Te held all the change, its formal valence would be the charge plus 3. An atom's spin or share is that in its Voronoi cell. Where a state lists contacts between the film's cations, two that have an N or O neighbour in common appear only if they share a filled orbital near the gap. A real bond can be missing from that list.", "charges_tried": ["+3", "+2", "+1", "0"], "site": "2 of 6", "place_angstrom": [2.22, 7.5, 3.26], "bonds_of_the_Al_that_was_there_in_r2scan": "O at 1.70, O at 1.72, O at 1.78, O at 1.82 Å", "the_host_cells_atoms_by_number_of_bonds_in_r2scan": {"Al": {"4": 15, "5": 23, "6": 6}, "O": {"3": 53, "4": 13}}, "structure_before_relaxing_made_from_the_r2scan_host": {"lattice_angstrom": [[10.613, 0.201, -0.081], [0.205, 10.437, 0.081], [-0.082, 0.079, 10.507]], "positions_angstrom": {"Al1": [0.09, 1.56, 0.84], "Al2": [10.36, 4.73, 2.03], "Al3": [6.08, 9.12, 5.41], "Al4": [9.08, 7.19, 0.72], "Al5": [10.92, 10.19, 6.19], "Al6": [1.1, 4.56, 4.69], "Al7": [6.62, 8.23, 0.24], "Al8": [9.06, 8.56, 5.36], "Al9": [1.17, 6.33, 0.69], "Al10": [4.14, 3.89, 6.07], "Al11": [7.08, 5.2, 1.77], "Al12": [8.58, 2.74, 2.85], "Al13": [2.58, 0.48, 10.49], "Al14": [9.51, 4.34, 10.03], "Al15": [2.23, 0.08, 2.8], "Al16": [2.49, 2.92, 2.47], "Al17": [5.13, 1.25, 6.06], "Al18": [7.21, 7.86, 8.08], "Al19": [0.53, 5.56, 7.91], "Al20": [8.42, 10.6, 7.16], "Al21": [1.73, 3.21, 9.79], "Al22": [7.7, 0.56, 4.2], "Al23": [4.94, 3.39, 0.65], "Al24": [4.23, 6.46, 1.15], "Al25": [4.42, 6.78, 4.52], "Al26": [8.57, 10.39, 1.24], "Al27": [3.4, 0.84, 7.99], "Al28": [3.11, 9.39, 5.75], "Al29": [7.22, 7.48, 3.51], "Al30": [3.38, 5.25, 9.05], "Al31": [4.31, 8.61, 8.99], "Al32": [5.32, 0.55, 1.58], "Al33": [9.28, 2.84, 5.79], "Al34": [1.35, 7.0, 5.89], "Al35": [0.6, 8.96, 0.97], "Al36": [8.89, 1.88, 8.99], "Al37": [0.77, 8.59, 8.83], "Al38": [8.07, 4.79, 7.88], "Al39": [5.87, 0.5, 9.29], "Al40": [1.98, 2.05, 5.36], "Al41": [5.67, 2.74, 3.42], "Al42": [5.21, 6.2, 7.2], "Al43": [8.29, 5.3, 4.63], "O44": [8.32, 8.74, 7.01], "O45": [2.55, 9.13, 3.89], "O46": [5.61, 7.96, 4.1], "O47": [4.9, 7.86, 0.37], "O48": [7.68, 9.16, 4.2], "O49": [2.32, 1.61, 3.64], "O50": [1.3, 4.11, 2.92], "O51": [4.42, 4.56, 7.69], "O52": [2.65, 3.84, 5.13], "O53": [8.09, 3.51, 9.12], "O54": [4.93, 5.49, 5.53], "O55": [3.56, 0.18, 1.6], "O56": [6.92, 5.65, 3.52], "O57": [7.93, 7.68, 9.81], "O58": [6.89, 6.04, 7.9], "O59": [4.64, 10.19, 5.4], "O60": [0.76, 0.08, 1.77], "O61": [8.58, 7.0, 4.72], "O62": [9.1, 1.82, 7.19], "O63": [3.36, 1.94, 6.51], "O64": [9.35, 4.43, 3.54], "O65": [6.83, 9.94, 0.89], "O66": [7.57, 0.63, 8.7], "O67": [8.4, 4.39, 6.17], "O68": [5.33, 2.82, 5.15], "O69": [6.1, 9.01, 8.99], "O70": [10.71, 7.76, 10.08], "O71": [4.14, 6.87, 8.51], "O72": [3.13, 7.54, 5.64], "O73": [3.75, 6.57, 2.88], "O74": [10.49, 2.8, 9.6], "O75": [10.85, 8.54, 5.49], "O76": [1.85, 2.16, 0.93], "O77": [9.48, 8.92, 1.32], "O78": [8.15, 2.31, 4.53], "O79": [1.4, 6.33, 4.22], "O80": [1.78, 4.55, 8.55], "O81": [2.77, 6.14, 10.64], "O82": [0.5, 5.4, 6.19], "O83": [0.35, 2.83, 5.37], "O84": [1.73, 7.82, 1.67], "O85": [5.88, 7.9, 6.69], "O86": [1.59, 0.27, 5.76], "O87": [7.36, 7.29, 1.71], "O88": [10.36, 6.49, 1.81], "O89": [0.6, 4.6, 0.35], "O90": [8.48, 0.91, 2.59], "O91": [5.16, 1.19, 7.84], "O92": [9.6, 5.42, 8.55], "O93": [9.32, 0.88, 0.03], "O94": [9.36, 10.47, 5.44], "O95": [4.26, 3.12, 2.33], "O96": [1.21, 7.22, 7.77], "O97": [6.96, 3.41, 2.33], "O98": [9.81, 3.02, 1.61], "O99": [6.74, 0.37, 5.86], "O100": [2.28, 1.61, 9.1], "O101": [5.49, 5.13, 0.93], "O102": [5.94, 1.0, 3.18], "O103": [5.6, 1.76, 0.26], "O104": [8.56, 5.19, 0.74], "O105": [3.3, 9.5, 7.62], "O106": [3.5, 3.78, 10.14], "O107": [4.25, 10.33, 9.73], "O108": [1.6, 9.6, 10.1], "O109": [10.49, 9.99, 7.86], "Te110": [2.22, 7.5, 3.26]}}, "gap_in_hse06_ev": 5.55, "gap_in_r2scan_ev": 4.45, "levels": [{"charges": "+3/+2", "above_valence_edge_in_hse06_ev": 0.41, "below_conduction_edge_in_hse06_ev": 5.14, "above_valence_edge_in_r2scan_ev": -0.53}, {"charges": "+2/+1", "above_valence_edge_in_hse06_ev": -0.23, "below_conduction_edge_in_hse06_ev": 5.78, "above_valence_edge_in_r2scan_ev": -1.0, "notes_on_hse06": ["Here it lies below the valence edge, so charge +2 is at best metastable."]}, {"charges": "+1/0", "above_valence_edge_in_hse06_ev": 4.4, "below_conduction_edge_in_hse06_ev": 1.15, "above_valence_edge_in_r2scan_ev": 3.47}, {"charges": "+3/+1", "above_valence_edge_in_hse06_ev": 0.09, "below_conduction_edge_in_hse06_ev": 5.46, "above_valence_edge_in_r2scan_ev": -0.77}], "vertical_levels": [{"from_charge": "+3", "to_charge": "+2", "above_valence_edge_in_hse06_ev": 2.66, "below_conduction_edge_in_hse06_ev": 2.9}, {"from_charge": "+2", "to_charge": "+3", "above_valence_edge_in_hse06_ev": -1.27, "below_conduction_edge_in_hse06_ev": 6.82, "notes_on_hse06": ["Here it lies within the valence band."]}, {"from_charge": "+2", "to_charge": "+1", "above_valence_edge_in_hse06_ev": 2.0, "below_conduction_edge_in_hse06_ev": 3.55}, {"from_charge": "+1", "to_charge": "0", "above_valence_edge_in_hse06_ev": 6.08, "below_conduction_edge_in_hse06_ev": -0.53, "notes_on_hse06": ["Here it lies within the conduction band."]}, {"from_charge": "0", "to_charge": "+1", "above_valence_edge_in_hse06_ev": 2.51, "below_conduction_edge_in_hse06_ev": 3.05}], "u_by_charge_in_hse06_ev": {"+2": -0.64, "+1": 4.63}, "states_in_hse06": [{"charge": "+3", "unpaired_electrons": 0, "lowest_of_the_charges_tried_at_fermi_levels": "below 0.09 eV", "formation_energy_in_r2scan_ev": 5.99, "correction_included_in_hse06_ev": 2.77, "bonds_of_the_added_Te": "O at 1.81, O at 1.83, O at 1.84, O at 1.91, O at 1.98 Å", "other_minima": [{"uncorrected_energy_over_this_in_hse06_ev": -0.22, "unpaired_electrons": 0, "carriers": "some trapped elsewhere in the film"}, {"uncorrected_energy_over_this_in_hse06_ev": 0.79, "unpaired_electrons": 2, "carriers": "some trapped elsewhere in the film"}], "unpaired_electrons_tried_in_either_method": [0, 2], "starts": {"HSE06": 3, "r²SCAN": 21}, "largest_force_ev_per_angstrom": 0.019, "relaxed_positions_of_atoms_that_moved_over_0.15_angstrom": {"Al6": [0.94, 4.4, 4.74], "Al15": [2.25, 0.28, 2.69], "Al24": [4.3, 6.41, 0.95], "Al25": [5.24, 6.28, 4.12], "Al28": [3.12, 9.49, 5.9], "Al29": [7.36, 7.65, 3.41], "Al34": [1.14, 7.02, 6.0], "O45": [2.73, 9.32, 3.8], "O54": [4.77, 5.52, 5.54], "O72": [2.84, 7.68, 5.5], "O73": [3.88, 6.44, 2.87], "O79": [1.23, 6.37, 4.2], "O84": [1.86, 7.8, 1.84], "O108": [1.7, 9.51, 10.18], "Te110": [2.47, 7.52, 3.55]}}, {"charge": "+2", "unpaired_electrons": 1, "carriers": "on or beside the defect", "formation_energy_in_r2scan_ev": 5.45, "correction_included_in_hse06_ev": 1.36, "bonds_of_the_added_Te": "O at 1.84, O at 1.89, O at 1.90, O at 2.11, O at 2.18 Å", "atoms_with_most_spin": [{"atom": "Te110", "spin": 0.28}, {"atom": "O73", "spin": 0.27, "from_the_added_atom_angstrom": 2.2, "bonds": "Al at 1.78, Al at 1.82, Te at 2.18 Å"}, {"atom": "O72", "spin": 0.14, "from_the_added_atom_angstrom": 2.1, "bonds": "Al at 1.81, Al at 1.83, Te at 2.11 Å"}, {"atom": "O45", "spin": 0.12, "from_the_added_atom_angstrom": 1.9, "bonds": "Al at 1.73, Te at 1.89, Al at 2.11 Å"}], "other_minima": [{"uncorrected_energy_over_this_in_hse06_ev": -0.11, "unpaired_electrons": 1, "carriers": "some trapped elsewhere in the film"}], "unpaired_electrons_tried_in_either_method": [1], "starts": {"HSE06": 2, "r²SCAN": 27}, "largest_force_ev_per_angstrom": 0.03, "relaxed_positions_of_atoms_that_moved_over_0.15_angstrom": {"Al15": [2.21, 0.27, 2.75], "Al20": [8.28, 10.64, 7.12], "Al24": [4.35, 6.31, 0.9], "Al25": [5.24, 6.19, 3.99], "Al28": [3.04, 9.53, 5.93], "Al29": [7.36, 7.62, 3.4], "Al34": [1.19, 7.07, 5.99], "O45": [2.37, 9.37, 3.93], "O46": [5.65, 7.88, 3.95], "O72": [2.85, 7.75, 5.67], "O73": [4.04, 6.09, 2.68], "O84": [1.89, 7.75, 1.85], "O101": [5.63, 5.04, 0.75], "O108": [1.74, 9.45, 10.18], "Te110": [2.67, 7.54, 3.57]}}, {"charge": "+1", "unpaired_electrons": 0, "carriers": "on or beside the defect", "lowest_of_the_charges_tried_at_fermi_levels": "above 0.09 eV and below 4.40 eV", "formation_energy_in_r2scan_ev": 4.45, "correction_included_in_hse06_ev": 0.4, "bonds_of_the_added_Te": "O at 1.85, O at 1.91, O at 2.07, O at 2.11 Å", "other_minima": [{"uncorrected_energy_over_this_in_hse06_ev": 0.17, "unpaired_electrons": 0}], "unpaired_electrons_tried_in_either_method": [0, 2], "starts": {"HSE06": 2, "r²SCAN": 35}, "largest_force_ev_per_angstrom": 0.013, "relaxed_positions_of_atoms_that_moved_over_0.15_angstrom": {"Al3": [5.9, 9.12, 5.34], "Al4": [9.19, 7.17, 0.61], "Al5": [10.79, 10.29, 6.29], "Al6": [0.85, 4.46, 4.7], "Al8": [8.92, 8.6, 5.53], "Al9": [1.3, 6.25, 0.68], "Al10": [4.07, 4.08, 5.92], "Al12": [8.53, 2.51, 2.77], "Al13": [2.58, 0.28, 10.53], "Al17": [4.94, 1.29, 6.02], "Al20": [8.14, 10.71, 7.14], "Al24": [4.31, 6.29, 1.19], "Al25": [4.12, 6.84, 4.31], "Al28": [2.9, 9.48, 5.59], "Al31": [4.38, 8.47, 9.37], "Al35": [0.69, 8.81, 0.46], "Al37": [1.55, 8.81, 8.33], "Al42": [5.16, 6.33, 7.1], "O44": [8.29, 8.87, 7.18], "O45": [2.17, 9.21, 3.77], "O46": [5.47, 7.94, 4.03], "O47": [4.98, 7.78, 0.5], "O48": [7.54, 9.14, 4.3], "O51": [4.36, 4.66, 7.57], "O54": [4.77, 5.67, 5.44], "O59": [4.48, 10.22, 5.29], "O60": [1.05, 0.06, 1.2], "O61": [8.51, 7.05, 4.85], "O63": [3.22, 1.86, 6.5], "O64": [9.68, 4.68, 3.79], "O70": [10.73, 7.5, 10.1], "O72": [3.04, 7.68, 5.57], "O73": [3.81, 6.17, 2.79], "O75": [10.77, 8.55, 5.64], "O76": [1.86, 2.38, 0.98], "O77": [9.63, 8.96, 1.09], "O79": [1.32, 6.49, 4.19], "O86": [1.38, 0.32, 5.61], "O88": [10.37, 6.6, 2.01], "O90": [8.52, 0.73, 2.64], "O93": [9.26, 1.04, 0.07], "O94": [9.22, 10.46, 5.51], "O96": [1.4, 7.16, 7.75], "O98": [9.9, 2.96, 1.82], "O99": [6.58, 0.44, 5.83], "O100": [2.21, 1.46, 9.21], "O101": [5.63, 5.04, 0.84], "O104": [8.72, 5.19, 0.86], "O105": [2.97, 9.56, 7.5], "O106": [3.62, 3.72, 10.01], "O108": [2.08, 9.12, 9.97], "O109": [10.81, 10.03, 7.98], "Te110": [0.6, 7.9, 3.24]}}, {"charge": "0", "unpaired_electrons": 1, "carriers": "on or beside the defect", "lowest_of_the_charges_tried_at_fermi_levels": "above 4.40 eV", "formation_energy_in_r2scan_ev": 7.92, "bonds_of_the_added_Te": "O at 1.89, O at 2.05, O at 2.07 Å", "atoms_with_most_spin": [{"atom": "Te110", "spin": 0.51}, {"atom": "O84", "spin": 0.1, "from_the_added_atom_angstrom": 2.1, "bonds": "Al at 1.79, Al at 1.83, Te at 2.07 Å"}], "other_minima": [{"uncorrected_energy_over_this_in_hse06_ev": 0.12, "unpaired_electrons": 1}], "unpaired_electrons_tried_in_either_method": [1], "starts": {"HSE06": 2, "r²SCAN": 30}, "largest_force_ev_per_angstrom": 0.01, "relaxed_positions_of_atoms_that_moved_over_0.15_angstrom": {"Al3": [5.92, 9.12, 5.35], "Al4": [9.21, 7.15, 0.55], "Al5": [10.81, 10.27, 6.26], "Al6": [0.86, 4.51, 4.69], "Al8": [8.92, 8.56, 5.52], "Al9": [1.31, 6.23, 0.7], "Al10": [4.07, 4.11, 5.89], "Al12": [8.52, 2.49, 2.75], "Al13": [2.59, 0.29, 10.53], "Al17": [4.98, 1.33, 6.04], "Al20": [8.18, 10.7, 7.14], "Al24": [4.3, 6.3, 1.18], "Al25": [4.06, 6.89, 4.3], "Al28": [2.96, 9.47, 5.55], "Al29": [7.09, 7.4, 3.6], "Al31": [4.35, 8.49, 9.35], "Al35": [0.76, 8.76, 0.54], "Al37": [1.55, 8.82, 8.34], "Al42": [5.14, 6.35, 7.08], "O44": [8.29, 8.88, 7.18], "O46": [5.46, 7.96, 4.05], "O47": [4.96, 7.79, 0.49], "O48": [7.53, 9.13, 4.31], "O51": [4.34, 4.68, 7.55], "O54": [4.77, 5.7, 5.41], "O56": [7.04, 5.55, 3.53], "O60": [1.09, 0.05, 1.21], "O61": [8.33, 7.0, 5.02], "O63": [3.22, 1.88, 6.49], "O64": [9.68, 4.71, 3.8], "O70": [10.74, 7.5, 10.09], "O73": [3.85, 6.14, 2.79], "O75": [10.76, 8.53, 5.66], "O76": [1.86, 2.39, 0.97], "O77": [9.65, 8.93, 1.1], "O79": [1.26, 6.49, 4.2], "O86": [1.4, 0.32, 5.59], "O88": [10.31, 6.56, 1.95], "O90": [8.51, 0.71, 2.63], "O93": [9.28, 1.02, 0.08], "O96": [1.39, 7.17, 7.77], "O98": [9.9, 2.94, 1.82], "O99": [6.63, 0.49, 5.84], "O100": [2.21, 1.46, 9.2], "O101": [5.63, 5.05, 0.81], "O105": [2.98, 9.56, 7.51], "O106": [3.63, 3.7, 9.97], "O108": [2.12, 9.11, 9.98], "O109": [10.82, 10.04, 7.96], "Te110": [0.32, 7.85, 3.29]}}]}